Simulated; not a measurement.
{"formula": "MnFe2(PO4)2·2H2O", "space_group": "P-1", "property": "magnetic ground state among collinear orders", "method": {"name": "r²SCAN+U (U = 1.7 eV on Mn and 2.5 eV on Fe)", "program": "dft", "known_error": "On oxides and halides with a U in our tests, it told rightly whether a magnet has a net moment or is an antiferromagnet in 158 of 184, missed measured ordered moments by 0.3 μB on average, and gave an order to 10 of 11 that really have none. Its competing phases and elements may have used any of our builds. Put on one zero, their energies agreed within 0.13 meV per atom in nine of ten, but about one magnetic run in fifty ended in another state."}, "notes": ["The moments are spins alone, and a site's is that within a sphere whose radius is about 0.4 of its atom's shortest bond.", "A label such as O3 counts that element's sites, in the structure's order.", "In our tests on oxides, the gap in r²SCAN with a U missed measured ones by 0.5 eV on average, and was about as often too wide as too narrow."], "caution": "Some of these results are doubtful; see the notes after them.", "values": {"magnetic_order": "antiferromagnetic", "kind_of_order_is_decided_in_this_method": true, "net_moment_μB_per_formula_unit": 0.0, "site_moments_μB": {"Mn": [4.25, -4.25], "Fe": [3.46, -3.46], "O3": [0.04, -0.04], "O4": [0.06, -0.06]}, "list_of_orders": [{"order": "the ground state's order (spins opposed in none of the Fe–Mn pairs at 3.26 Å, none at 3.31 Å, all of the Fe–Fe pairs at 4.38 Å and all of the Fe–Mn pairs at 4.49 Å)", "energy_meV_per_magnetic_atom": -2.2}, {"order": "spins opposed in none of the Fe–Mn pairs at 3.26 Å, none at 3.31 Å, none of the Fe–Fe pairs at 4.38 Å and all of the Fe–Mn pairs at 4.49 Å", "energy_meV_per_magnetic_atom": -2.1}, {"order": "spins opposed in none of the Fe–Mn pairs at 3.26 Å, all at 3.31 Å, all of the Fe–Fe pairs at 4.38 Å and none of the Fe–Mn pairs at 4.49 Å", "energy_meV_per_magnetic_atom": -2.0}, {"order": "spins opposed in all of the Fe–Mn pairs at 3.26 Å, none at 3.31 Å, all of the Fe–Fe pairs at 4.38 Å and all of the Fe–Mn pairs at 4.49 Å", "energy_meV_per_magnetic_atom": -1.0}, {"order": "parallel spins", "energy_meV_per_magnetic_atom": 0}, {"order": "Fe opposed to Mn (spins opposed in all of the Fe–Mn pairs at 3.26 Å, all at 3.31 Å, none of the Fe–Fe pairs at 4.38 Å and all of the Fe–Mn pairs at 4.49 Å)", "energy_meV_per_magnetic_atom": 1.2}]}, "structure": {"cell": {"a": 5.475, "b": 5.63, "c": 6.249, "alpha": 99.87, "beta": 94.83, "gamma": 109.43}, "sites": [["Mn", "1a", 0, 0, 0], ["Fe", "2i", 0.3902, 0.728, 0.7693], ["H", "2i", 0.0355, 0.8074, 0.5454], ["H", "2i", 0.2653, 0.0776, 0.6259], ["P", "2i", 0.2547, 0.6257, 0.2451], ["O", "2i", 0.0212, 0.4163, 0.7009], ["O", "2i", 0.1326, 0.9399, 0.6788], ["O", "2i", 0.2836, 0.3724, 0.1281], ["O", "2i", 0.3145, 0.8277, 0.0929], ["O", "2i", 0.4631, 0.7346, 0.4526]], "relaxed_in": "r²SCAN+U (U = 1.7 eV on Mn and 2.5 eV on Fe)", "starting_structure": "a calculated one from the Open Quantum Materials Database"}, "ground_state": {"method": "r²SCAN+U", "program": "dft", "energy_above_hull_meV_per_atom": 25}, "notes_on_the_results": {"notes": ["By their coarse meshes of k-points, the list's energies can be several meV off.", "Spins are parallel out to 3.62 Å, and opposed in all of the Fe–Fe pairs at 4.38 Å and in all of the Fe–Mn pairs at 4.49 Å. The spins form (010) layers 1.4 to 2.4 Å apart, three up and three down.", "This is the lowest state found from 17 collinear starts. The list's distances and energies, per Mn or Fe atom, are from rougher runs with fewer k-points, on the structure relaxed from parallel spins. With the full k-points, and relaxed only where that promised a gain, this state lies 2.1 meV per Mn or Fe atom below parallel spins. Relaxing this order promised next to no gain, so its structure is the one to which the parallel start relaxed. The list leaves out further states, from −1.6 up.", "The electrons with a U may settle in several states, and this is the lowest that a search found in this cell."]}}